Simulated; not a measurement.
{"formula": "C14H8O2N2Br2", "space_group": "P-1", "property": "Bader charges", "method": {"name": "r²SCAN+rVV10, with Bader's analysis of the density", "program": "our DFT code", "known_error": "In our tests on over 100 crystals, our DFT code's and VASP's mean charges of an element differed by 0.01 e in the median, and by about 0.3 e at most, in perchlorates, where our DFT code's match a calculation with all the electrons."}, "notes": ["Sites are numbered by element in the order of the structure's list, and are given only where an element's atoms differ by 0.05 e or more.", "A Bader charge is not an oxidation state: in a salt it's usually smaller, and in an alloy it also counts how the atoms share the space.", "Our own script averages the atoms' charges, and gives any maximum of the density on a bond between two like atoms of a non-metal or metalloid to those atoms."], "caution": "The crystal's structure or ground state is in some doubt; see the notes after the results.", "structure": {"cell": {"a": 4.344, "b": 6.149, "c": 11.777, "alpha": 94.51, "beta": 99.5, "gamma": 102.32}, "sites": [["C", "2i", 0.0363, 0.0188, 0.3198], ["C", "2i", 0.0346, 0.9402, 0.8837], ["C", "2i", 0.0722, 0.8726, 0.7728], ["C", "2i", 0.1195, 0.8846, 0.0958], ["C", "2i", 0.164, 0.8218, 0.9792], ["C", "2i", 0.1811, 0.8447, 0.3007], ["C", "2i", 0.2354, 0.7723, 0.1899], ["H", "2i", 0.0042, 0.0699, 0.4064], ["H", "2i", 0.1892, 0.7365, 0.7595], ["H", "2i", 0.4284, 0.5611, 0.0964], ["H", "2i", 0.4571, 0.5297, 0.244], ["O", "2i", 0.3105, 0.6761, 0.9569], ["N", "2i", 0.3898, 0.6091, 0.176], ["Br", "2i", 0.315, 0.6935, 0.4283]], "relaxed_in": "r²SCAN+rVV10", "starting_structure": "a measured one from the Crystallography Open Database"}, "values": {"mean_charges_e": {"C": 0.21, "H": 0.28, "O": -1.19, "N": -1.29, "Br": -0.1}, "charges_of_unlike_sites_e": {"C1": 0.02, "C2": -0.02, "C3": 0.0, "C4": 0.0, "C5": 0.97, "C6": -0.12, "C7": 0.62, "H1": 0.08, "H2": 0.08, "H3": 0.53, "H4": 0.43}, "mean_basin_volumes_Å3": {"C": 9.3, "H": 4.8, "O": 15.5, "N": 14.4, "Br": 35.5}}, "ground_state": {"method": "r²SCAN+rVV10", "program": "our DFT code", "energy_above_hull_meV_per_atom": 276, "magnetic_order": "none"}, "notes_on_the_results": {"notes": ["The remaining notes are on the crystal's structure and ground state.", "In our tests on crystals of molecules, so narrow a gap in r²SCAN+rVV10 was typically 25 to 40% narrower than HSE06's, which may itself be too narrow."]}, "run_times": {"this_property": ["Our DFT code, r²SCAN+rVV10 single point with Bader charges (28 atoms, 144 k-points): 25 s on 16 vCPUs (Intel Xeon)."]}}